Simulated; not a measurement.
{"formula": "Ag3SnF8", "space_group": "C222", "property": "magnetic ground state among collinear orders", "method": {"name": "r²SCAN", "program": "dft", "known_error": "On oxides and halides that come out as metals without a U in our tests, it told rightly whether a magnet has a net moment or is an antiferromagnet in 25 of 44, and gave moments to 32 of 38 that have no magnetic order. Its competing phases and elements may have used any of our builds. Put on one zero, their energies agreed within 0.13 meV per atom in nine of ten, but about one magnetic run in fifty ended in another state."}, "notes": ["The moments are spins alone, and a site's is that within a sphere whose radius is about 0.4 of its atom's shortest bond.", "A label such as Ag1 counts that element's sites, in the structure's order.", "The values with spin–orbit coupling rest on a further run, with no atom moved and the spins started along c. All the others leave it out.", "Without a U, r²SCAN can turn an insulating oxide or halide with moments into a metal.", "r²SCAN can give a metal moments that are too large, or that the real one lacks, and can choose the wrong order."], "caution": "Some of these results are doubtful; see the notes after them.", "values": {"magnetic_order": "ferromagnetic", "kind_of_order_is_decided_in_this_method": false, "net_moment_μB_per_formula_unit": 1.0, "magnetisation_T": 0.054, "site_moments_μB": {"Ag1": 0.31, "Ag2": 0.17, "F1": 0.12}, "spin_polarisation_at_fermi_level_percent": -95, "whole_band_gap_of_the_insulating_spin_eV": 2.1, "with_spin_orbit": {"sizes_of_spin_moments_μB": {"Ag": {"from": 0.16, "to": 0.3}}, "net_spin_moment_μB_per_formula_unit": 0.97}, "without_it_on_the_same_k_points": {"sizes_of_spin_moments_μB": {"Ag": {"from": 0.17, "to": 0.31}}, "net_spin_moment_μB_per_formula_unit": 1.0}, "list_of_orders": [{"order": "parallel spins", "energy_meV_per_magnetic_atom": 0}, {"order": "spins opposed in none of the Ag1–Ag1 pairs at 6.17 Å and all at 6.92 Å (0.3 μB on only 1/3 of the Ag)", "energy_meV_per_magnetic_atom": 1.8}, {"order": "spins opposed in all of the Ag1–Ag1 pairs at 6.17 Å and none at 6.92 Å (0.3 μB on only 1/3 of the Ag)", "energy_meV_per_magnetic_atom": 5.0}]}, "structure": {"cell": {"a": 5.629, "b": 10.987, "c": 6.924}, "sites": [["Ag", "2a", 0, 0, 0], ["Ag", "4k", 0.25, 0.25, 0.7625], ["Sn", "2d", 0, 0, 0.5], ["F", "4g", 0, 0.193, 0], ["F", "4h", 0, 0.1826, 0.5], ["F", "8l", 0.2402, 0.0126, 0.7056]], "relaxed_in": "r²SCAN", "starting_structure": "a calculated one from the Alexandria database"}, "ground_state": {"method": "r²SCAN", "program": "dft", "energy_above_hull_meV_per_atom": 69}, "notes_on_the_results": {"notes": ["By their coarse meshes of k-points, the list's energies can be several meV off.", "The polarisation is averaged over about 0.1 eV, and is negative since it favours the minority spin.", "In a separate calculation of its elastic constants at 0 K, a strain lowered the structure's energy, so it came out mechanically unstable. These values are for it undistorted.", "The magnetic order is undecided, since the lowest states are too close to rank with confidence. One of them has opposed spins and no net moment, and the values are for another. The pairs that F bridges at over 140° are Ag–F–Ag at 4.33 Å (148°) and 4.60 Å (144°).", "This is the lowest state found from ten collinear starts. The list's distances and energies, per Ag, are from rougher runs with fewer k-points, on the structure relaxed from parallel spins. With the two compared states relaxed and with the full k-points, the best other state (spins opposed in all of the Ag2–Ag2 pairs at 4.60 Å, none of Ag1–Ag1 at 6.17 Å and all at 6.92 Å) lies 0.5 meV per Ag higher. The list leaves out further states, from +5.9 up.", "It is a half-metal, with its gap in the majority spin. The polarisation's average reaches an edge of that gap, so the polarisation isn't a half-metal's 100% in the other spin, and the crystal may only be near one."]}}